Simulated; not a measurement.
{"series": "on α-cristobalite SiO₂(101) with 4.9 single silanols per nm²: SiH₂L₂ binds at O–H and loses L as HL", "what_changes": "the ligand L", "about": "These values are gathered from the members' own records, and the series may have further members that aren't given here. A pair of members is compared in the methods that have both. The methods disagree on it if two put it in opposite orders, each by more than any stated margin, and it's otherwise too close to tell if one is within that margin. Signs are counted likewise. A percentage is null where the mean size is within the margin. Agreement between methods doesn't show that they're right.", "quantities": [{"quantity": "the saddle's energy from the gas, in eV", "methods_and_checks": ["Plane-wave PAW DFT on slabs in VASP 6.6.1, with no zero-point terms. A learned potential proposed the structures, r²SCAN+rVV10 converged them, and any other method is a single point on those. This sort of step missed our check against measurements. Against 4 measured apparent activation energies, of silanes with silica's OH and of water with Al–CH₃, with zero-point terms added, r²SCAN+rVV10 was off by 0.27 eV on average (31% of their mean size), and too low in 2. On the same structures the error was 0.26 eV (30%) in HSE06-D3(BJ), 0.28 eV (33%) in rev-vdW-DF2, 0.48 eV (56%) in RPBE. Of 5 differences over 0.3 eV between those cases, r²SCAN+rVV10 had the right sign in 3, and was off by 0.45 eV (55%) on average. One reference was measured in supercritical CO₂, and one is our slope through two measured rates. No barrier of a metal precursor, or on a nitride, was checked. As a rough test of energies, one molecule's ligand exchanges in r²SCAN+rVV10 released this share of a whole cycle's measured heat, which includes the film's condensation: 72% for Al₂O₃. These checks, and any counts of repeated searches, are from calculations in our DFT code, another code. On our DFT code's structures for 81 cases, VASP's barriers and energies differed from that code's by a mean 0.016 eV in r²SCAN+rVV10 (1.4% of their mean size), by 0.009 eV or less in HSE06-D3(BJ) and RPBE (under 1%), and by 0.031 eV in rev-vdW-DF2 (3%). In the 38 quickest of 64 cases that were repeated whole, r²SCAN+rVV10's values differed by a median 0.013 eV (1%). But three of those searches ended with another path or site, and had values up to fourfold, or 1.5 eV, apart. RPBE has no dispersion term, so can put a state that dispersion binds, as it does a large adsorbed molecule, far too high. The methods' agreement is therefore also counted without it. A value “on a cluster” is a hybrid's on the slab, corrected to the named method on a cluster that is cut from it, and so isn't independent of that hybrid's."], "members": [{"member": "NMe₂", "note": "Its own record lists a doubt. Its barrier is out of a deeper well, in which a bond has already changed.", "r²SCAN+rVV10": -0.68, "CCSD(T) on a cluster": -0.64, "HSE06-D3(BJ)": -0.61, "rev-vdW-DF2": -0.66, "RPBE": 0.61, "ωB97M-V on a cluster": -0.67}, {"member": "SiH₃", "r²SCAN+rVV10": 1.31, "CCSD(T) on a cluster": 1.37, "HSE06-D3(BJ)": 1.19, "rev-vdW-DF2": 1.26, "RPBE": 2.0, "ωB97M-V on a cluster": 1.26}], "agreement": {"margin": 0.03, "all methods but CCSD(T) on a cluster and RPBE and ωB97M-V on a cluster": {"on_each_member's_sign": {"agree": 2, "disagree": 0}, "on_each_pair's_order": {"agree": 1, "disagree": 0}}, "all methods": {"on_each_member's_sign": {"agree": 1, "disagree": 1}, "on_each_pair's_order": {"agree": 1, "disagree": 0}}, "HSE06-D3(BJ) against r²SCAN+rVV10": {"on_each_member's_sign": {"agree": 2, "disagree": 0}, "on_each_pair's_order": {"agree": 1, "disagree": 0}, "mean_difference": -0.025, "mean_absolute_difference_as_percent_of_the_mean_size": 9.5, "mean_absolute_difference_in_changes_between_members_as_percent_of_their_mean_size": 9.5}, "rev-vdW-DF2 against r²SCAN+rVV10": {"on_each_member's_sign": {"agree": 2, "disagree": 0}, "on_each_pair's_order": {"agree": 1, "disagree": 0}, "mean_difference": -0.015, "mean_absolute_difference_as_percent_of_the_mean_size": 3.5, "mean_absolute_difference_in_changes_between_members_as_percent_of_their_mean_size": 3.5}, "CCSD(T) on a cluster against r²SCAN+rVV10": {"on_each_member's_sign": {"agree": 2, "disagree": 0}, "on_each_pair's_order": {"agree": 1, "disagree": 0}, "mean_difference": 0.05, "mean_absolute_difference_as_percent_of_the_mean_size": 5.0, "mean_absolute_difference_in_changes_between_members_as_percent_of_their_mean_size": 1.0}, "RPBE against r²SCAN+rVV10": {"on_each_member's_sign": {"agree": 1, "disagree": 1}, "on_each_pair's_order": {"agree": 1, "disagree": 0}, "mean_difference": 0.99, "mean_absolute_difference_as_percent_of_the_mean_size": 99.5, "mean_absolute_difference_in_changes_between_members_as_percent_of_their_mean_size": 30.2}, "ωB97M-V on a cluster against r²SCAN+rVV10": {"on_each_member's_sign": {"agree": 2, "disagree": 0}, "on_each_pair's_order": {"agree": 1, "disagree": 0}, "mean_difference": -0.02, "mean_absolute_difference_as_percent_of_the_mean_size": 3.0, "mean_absolute_difference_in_changes_between_members_as_percent_of_their_mean_size": 3.0}}}, {"quantity": "the adsorption energy, in eV", "methods_and_checks": ["Plane-wave PAW DFT on slabs in VASP 6.6.1, with no zero-point terms. A learned potential proposed the structures, r²SCAN+rVV10 converged them, and any other method is a single point on those. This sort of step missed our check against measurements. Against 4 measured apparent activation energies, of silanes with silica's OH and of water with Al–CH₃, with zero-point terms added, r²SCAN+rVV10 was off by 0.27 eV on average (31% of their mean size), and too low in 2. On the same structures the error was 0.26 eV (30%) in HSE06-D3(BJ), 0.28 eV (33%) in rev-vdW-DF2, 0.48 eV (56%) in RPBE. Of 5 differences over 0.3 eV between those cases, r²SCAN+rVV10 had the right sign in 3, and was off by 0.45 eV (55%) on average. One reference was measured in supercritical CO₂, and one is our slope through two measured rates. No barrier of a metal precursor, or on a nitride, was checked. As a rough test of energies, one molecule's ligand exchanges in r²SCAN+rVV10 released this share of a whole cycle's measured heat, which includes the film's condensation: 72% for Al₂O₃. These checks, and any counts of repeated searches, are from calculations in our DFT code, another code. On our DFT code's structures for 81 cases, VASP's barriers and energies differed from that code's by a mean 0.016 eV in r²SCAN+rVV10 (1.4% of their mean size), by 0.009 eV or less in HSE06-D3(BJ) and RPBE (under 1%), and by 0.031 eV in rev-vdW-DF2 (3%). In the 38 quickest of 64 cases that were repeated whole, r²SCAN+rVV10's values differed by a median 0.013 eV (1%). But three of those searches ended with another path or site, and had values up to fourfold, or 1.5 eV, apart. RPBE has no dispersion term, so can put a state that dispersion binds, as it does a large adsorbed molecule, far too high. The methods' agreement is therefore also counted without it. A value “on a cluster” is a hybrid's on the slab, corrected to the named method on a cluster that is cut from it, and so isn't independent of that hybrid's."], "members": [{"member": "NMe₂", "note": "Its own record lists a doubt. Its barrier is out of a deeper well, in which a bond has already changed.", "r²SCAN+rVV10": -0.95, "CCSD(T) on a cluster": -0.91, "HSE06-D3(BJ)": -0.95, "rev-vdW-DF2": -0.91, "RPBE": 0.06, "ωB97M-V on a cluster": -0.9}, {"member": "SiH₃", "r²SCAN+rVV10": -0.49, "CCSD(T) on a cluster": -0.57, "HSE06-D3(BJ)": -0.6, "rev-vdW-DF2": -0.47, "RPBE": 0.33, "ωB97M-V on a cluster": -0.58}], "agreement": {"margin": 0.03, "all methods but CCSD(T) on a cluster and RPBE and ωB97M-V on a cluster": {"on_each_member's_sign": {"agree": 2, "disagree": 0}, "on_each_pair's_order": {"agree": 1, "disagree": 0}}, "all methods": {"on_each_member's_sign": {"agree": 0, "disagree": 2}, "on_each_pair's_order": {"agree": 1, "disagree": 0}}, "HSE06-D3(BJ) against r²SCAN+rVV10": {"on_each_member's_sign": {"agree": 2, "disagree": 0}, "on_each_pair's_order": {"agree": 1, "disagree": 0}, "mean_difference": -0.055, "mean_absolute_difference_as_percent_of_the_mean_size": 7.6, "mean_absolute_difference_in_changes_between_members_as_percent_of_their_mean_size": 23.9}, "rev-vdW-DF2 against r²SCAN+rVV10": {"on_each_member's_sign": {"agree": 2, "disagree": 0}, "on_each_pair's_order": {"agree": 1, "disagree": 0}, "mean_difference": 0.03, "mean_absolute_difference_as_percent_of_the_mean_size": 4.2, "mean_absolute_difference_in_changes_between_members_as_percent_of_their_mean_size": 4.3}, "CCSD(T) on a cluster against r²SCAN+rVV10": {"on_each_member's_sign": {"agree": 2, "disagree": 0}, "on_each_pair's_order": {"agree": 1, "disagree": 0}, "mean_difference": -0.02, "mean_absolute_difference_as_percent_of_the_mean_size": 8.3, "mean_absolute_difference_in_changes_between_members_as_percent_of_their_mean_size": 26.1}, "RPBE against r²SCAN+rVV10": {"on_each_member's_sign": {"agree": 0, "disagree": 2}, "on_each_pair's_order": {"agree": 1, "disagree": 0}, "mean_difference": 0.915, "mean_absolute_difference_as_percent_of_the_mean_size": 127.1, "mean_absolute_difference_in_changes_between_members_as_percent_of_their_mean_size": 41.3}, "ωB97M-V on a cluster against r²SCAN+rVV10": {"on_each_member's_sign": {"agree": 2, "disagree": 0}, "on_each_pair's_order": {"agree": 1, "disagree": 0}, "mean_difference": -0.02, "mean_absolute_difference_as_percent_of_the_mean_size": 9.7, "mean_absolute_difference_in_changes_between_members_as_percent_of_their_mean_size": 30.4}}}, {"quantity": "the reaction energy, in eV", "methods_and_checks": ["Plane-wave PAW DFT on slabs in VASP 6.6.1, with no zero-point terms. A learned potential proposed the structures, r²SCAN+rVV10 converged them, and any other method is a single point on those. This sort of step missed our check against measurements. Against 4 measured apparent activation energies, of silanes with silica's OH and of water with Al–CH₃, with zero-point terms added, r²SCAN+rVV10 was off by 0.27 eV on average (31% of their mean size), and too low in 2. On the same structures the error was 0.26 eV (30%) in HSE06-D3(BJ), 0.28 eV (33%) in rev-vdW-DF2, 0.48 eV (56%) in RPBE. Of 5 differences over 0.3 eV between those cases, r²SCAN+rVV10 had the right sign in 3, and was off by 0.45 eV (55%) on average. One reference was measured in supercritical CO₂, and one is our slope through two measured rates. No barrier of a metal precursor, or on a nitride, was checked. As a rough test of energies, one molecule's ligand exchanges in r²SCAN+rVV10 released this share of a whole cycle's measured heat, which includes the film's condensation: 72% for Al₂O₃. These checks, and any counts of repeated searches, are from calculations in our DFT code, another code. On our DFT code's structures for 81 cases, VASP's barriers and energies differed from that code's by a mean 0.016 eV in r²SCAN+rVV10 (1.4% of their mean size), by 0.009 eV or less in HSE06-D3(BJ) and RPBE (under 1%), and by 0.031 eV in rev-vdW-DF2 (3%). In the 38 quickest of 64 cases that were repeated whole, r²SCAN+rVV10's values differed by a median 0.013 eV (1%). But three of those searches ended with another path or site, and had values up to fourfold, or 1.5 eV, apart. RPBE has no dispersion term, so can put a state that dispersion binds, as it does a large adsorbed molecule, far too high. The methods' agreement is therefore also counted without it. A value “on a cluster” is a hybrid's on the slab, corrected to the named method on a cluster that is cut from it, and so isn't independent of that hybrid's."], "members": [{"member": "NMe₂", "note": "Its own record lists a doubt. Its barrier is out of a deeper well, in which a bond has already changed.", "r²SCAN+rVV10": -1.05, "HSE06-D3(BJ)": -1.06, "rev-vdW-DF2": -0.98, "RPBE": -0.62}, {"member": "SiH₃", "note": "In RPBE another of its products lies lower.", "r²SCAN+rVV10": -1.01, "HSE06-D3(BJ)": -1.01, "rev-vdW-DF2": -0.96, "RPBE": -0.49}], "agreement": {"margin": 0.03, "all methods but RPBE": {"on_each_member's_sign": {"agree": 2, "disagree": 0}, "on_each_pair's_order": {"agree": 0, "disagree": 0, "too_close_to_tell": 1}}, "all methods": {"on_each_member's_sign": {"agree": 2, "disagree": 0}, "on_each_pair's_order": {"agree": 0, "disagree": 0, "too_close_to_tell": 1}}, "HSE06-D3(BJ) against r²SCAN+rVV10": {"on_each_member's_sign": {"agree": 2, "disagree": 0}, "on_each_pair's_order": {"agree": 1, "disagree": 0}, "mean_difference": -0.005, "mean_absolute_difference_as_percent_of_the_mean_size": 0.5, "mean_absolute_difference_in_changes_between_members_as_percent_of_their_mean_size": 25.0}, "rev-vdW-DF2 against r²SCAN+rVV10": {"on_each_member's_sign": {"agree": 2, "disagree": 0}, "on_each_pair's_order": {"agree": 0, "disagree": 0, "too_close_to_tell": 1}, "mean_difference": 0.06, "mean_absolute_difference_as_percent_of_the_mean_size": 5.8, "mean_absolute_difference_in_changes_between_members_as_percent_of_their_mean_size": 50.0}, "RPBE against r²SCAN+rVV10": {"on_each_member's_sign": {"agree": 2, "disagree": 0}, "on_each_pair's_order": {"agree": 1, "disagree": 0}, "mean_difference": 0.475, "mean_absolute_difference_as_percent_of_the_mean_size": 46.1, "mean_absolute_difference_in_changes_between_members_as_percent_of_their_mean_size": 225.0}}}]}